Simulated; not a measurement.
{"series": "Single impacts of Ar at 75 eV on bare faces of the class: oxide, along the normal, aimed at a point 0.1 Å from the middle of the widest gap between the top atoms", "what_changes": "the material or face, and with it the cell", "about": "These values are gathered from the members' own records, and the series may have further members that aren't given here. A pair of members is compared in the methods that have both. The methods disagree on it if two put it in opposite orders, each by more than any stated margin, and it's otherwise too close to tell if one is within that margin. Signs are counted likewise. A percentage is null where the mean size is within the margin. Agreement between methods doesn't show that they're right.", "quantities": [{"quantity": "the projectile's greatest depth beneath the host's highest atom, in Å", "methods_and_checks": ["Each value is from one trajectory of a neutral atom into a slab at rest, by Born–Oppenheimer dynamics in VASP in the functional that is named. It hasn't been checked against measurements."], "members": [{"member": "bare amorphous InGaZnO₄", "note": "The run in r²SCAN was stopped early, at 402 fs. Its own record lists a doubt.", "r²SCAN": 5.65}, {"member": "bare monoclinic HfO₂(-111)", "note": "Its own record lists a doubt.", "r²SCAN": 3.57}]}, {"quantity": "the greatest kinetic energy of any of the slab's atoms, in eV", "methods_and_checks": ["Each value is from one trajectory of a neutral atom into a slab at rest, by Born–Oppenheimer dynamics in VASP in the functional that is named. It hasn't been checked against measurements."], "members": [{"member": "bare amorphous InGaZnO₄", "note": "The run in r²SCAN was stopped early, at 402 fs. Its own record lists a doubt.", "r²SCAN": 10.44}, {"member": "bare monoclinic HfO₂(-111)", "note": "Its own record lists a doubt.", "r²SCAN": 30.1}]}, {"quantity": "the potential energy at the step with the greatest force on the projectile, in eV", "methods_and_checks": ["Single points in VASP on structures from one r²SCAN trajectory for each member, counted from the slab at rest and the projectile far away. All the methods share those structures, and what an impact leaves is partly chance, so their agreement doesn't make a jump between members a trend. No such energy has been checked against a measurement."], "members": [{"member": "bare amorphous InGaZnO₄", "note": "The run in r²SCAN was stopped early, at 402 fs. Its own record lists a doubt.", "r²SCAN": 20.09, "r²SCAN+rVV10": 19.86, "PBEsol": 19.13, "RPBE": 21.17}, {"member": "bare monoclinic HfO₂(-111)", "note": "Its own record lists a doubt.", "r²SCAN": 28.34, "r²SCAN+rVV10": 28.09, "PBEsol": 26.87, "RPBE": 29.21}], "agreement": {"margin": 0.2, "all methods": {"on_each_member's_sign": {"agree": 2, "disagree": 0}, "on_each_pair's_order": {"agree": 1, "disagree": 0}}, "r²SCAN+rVV10 against r²SCAN": {"on_each_member's_sign": {"agree": 2, "disagree": 0}, "on_each_pair's_order": {"agree": 1, "disagree": 0}, "mean_difference": -0.24, "mean_absolute_difference_as_percent_of_the_mean_size": 1.0, "mean_absolute_difference_in_changes_between_members_as_percent_of_their_mean_size": 0.2}, "PBEsol against r²SCAN": {"on_each_member's_sign": {"agree": 2, "disagree": 0}, "on_each_pair's_order": {"agree": 1, "disagree": 0}, "mean_difference": -1.21, "mean_absolute_difference_as_percent_of_the_mean_size": 5.0, "mean_absolute_difference_in_changes_between_members_as_percent_of_their_mean_size": 6.2}, "RPBE against r²SCAN": {"on_each_member's_sign": {"agree": 2, "disagree": 0}, "on_each_pair's_order": {"agree": 1, "disagree": 0}, "mean_difference": 0.975, "mean_absolute_difference_as_percent_of_the_mean_size": 4.0, "mean_absolute_difference_in_changes_between_members_as_percent_of_their_mean_size": 2.5}}}]}